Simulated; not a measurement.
{"material": "amorphous Si₉₂Mg₈ oxide", "family": "silicate glasses and oxynitrides", "design": {"base": "Si", "second": "Mg", "second_percent": 8, "third": null, "third_percent": 0, "fourth": null, "fourth_percent": 0, "nitrogen": 0}, "nominal_atomic_percent": {"Mg": 2.74, "O": 65.75, "Si": 31.51}, "method": "One cell of this glass, which learned potentials quenched from the melt and DFT then relaxed. One cell's values scatter about the glass's. Springs kept the hot anions from pairing. So fast a quench leaves more disorder than a real glass has, and the composition may really crystallise or unmix. VASP then calculated the cells in r²SCAN+rVV10 at one k-point, without spin. A learned potential proposes how the ions follow a strain or a field, and directions in which it slides are pinned. That can leave one cell's modulus a fifth too high. The moduli are Voigt's averages, an upper bound. Neighbours are counted within 1.32 times the cation's usual distance to its three nearest anions, and their means are over the cations. The mean bond length averages each kind of bond's median. The formation energy is from the elements' crystals and molecules, with no correction. The electrons' responses are plain r²SCAN's. The spectrum is of independent electrons on a finer mesh, with the empty bands raised by HSE06's shift. Tauc's line is fitted where α is 30,000 to 200,000 per cm, and no gap is given where it ends well below the cells' lowest transitions. The index is at 633 nm, from ε∞ in a finite field, with that spectrum's dispersion.", "check_against_measurements": {"summary": "Against measurements on dense films and bulk glasses of oxides and oxynitrides, this method's mean error, and its root-mean-square error in a change, were: density 1% low and 5% (45 cases); Young's modulus 18% low and 21% (29 cases); index 1% high and 3% (34 cases); dielectric constant κ 3% low and 37% (76 cases); Tauc gap 13% low and 23% (31 cases, and 1 with no value). Over amorphous materials of all sorts, they were 1% high and 2% for 50 bond lengths, and 1% high and 13% for 53 coordination numbers. No formation energy or thermal conductivity was compared.", "properties": {"density": {"bar": "met", "least_change_taken_as_resolved": "12%"}, "Young's modulus": {"bar": "missed, with an error in a change of 21% (23% among films), against a bar of 11% and 64% for predicting no change", "least_change_taken_as_resolved": "26%"}, "refractive index": {"bar": "missed, with an error in a change of 4.1% among films, against a bar of 3.5% and 19% for predicting no change", "least_change_taken_as_resolved": "7%"}, "dielectric constant κ": {"bar": "missed, with an error in a change of 37% (45% among films), against a bar of 15% and 90% for predicting no change", "least_change_taken_as_resolved": "57%"}, "Tauc gap": {"bar": "missed, with an error in a change of 23%, against a bar of 9% and 39% for predicting no change", "least_change_taken_as_resolved": "26%"}, "mean bond length": {"bar": "missed, with an error in a change of 2.7% among films, against a bar of 2% and 22% for predicting no change", "least_change_taken_as_resolved": "4%"}, "mean coordination number": {"bar": "missed, with an error in a change of 13% (15% among films), against a bar of 10% and 69% for predicting no change", "least_change_taken_as_resolved": "17%"}}}, "atoms_in_the_cell": {"Mg": 3, "O": 65, "Si": 31}, "density_g_per_cm3": 2.37, "youngs_modulus_gpa": 83.199, "mean_coordination": 4.088, "mean_bond_length_angstrom": 1.666, "formation_energy_ev_per_atom": -2.98, "bulk_modulus_gpa": 45.909, "shear_modulus_gpa": 34.725, "failures": [], "structure_from_the_learned_potential": {"cubic_cell_side_angstrom": 11.183, "positions_angstrom": {"Mg": [[4.717, 8.673, 3.098], [4.113, 5.928, 3.034], [0.371, 4.807, 7.301]], "O": [[3.114, 7.693, 2.552], [9.528, 6.209, 0.945], [7.243, 8.799, 4.221], [4.275, 10.145, 10.29], [0.106, 4.293, 1.431], [1.361, 9.128, 1.073], [0.055, 0.177, 1.006], [6.517, 10.524, 0.292], [7.504, 0.174, 4.781], [2.593, 3.151, 5.659], [7.047, 6.157, 0.236], [4.998, 1.402, 9.686], [4.15, 1.36, 7.15], [1.968, 10.361, 7.968], [4.549, 5.67, 0.977], [4.934, 7.783, 5.141], [2.416, 6.949, 0.09], [8.743, 9.87, 7.901], [8.084, 10.553, 2.349], [3.497, 3.672, 8.02], [10.241, 2.241, 10.794], [4.396, 6.14, 7.177], [2.74, 8.205, 6.666], [2.168, 4.538, 3.033], [9.733, 9.077, 5.586], [5.91, 2.274, 4.909], [10.894, 3.957, 8.796], [3.905, 0.903, 0.918], [3.918, 5.575, 9.646], [11.045, 9.7, 3.197], [6.264, 2.775, 7.839], [2.446, 0.821, 9.981], [0.27, 7.425, 4.669], [10.137, 5.525, 3.426], [8.722, 2.483, 8.67], [2.497, 4.299, 0.383], [5.836, 3.085, 2.416], [7.56, 1.634, 1.036], [5.374, 8.128, 0.284], [1.778, 2.239, 1.795], [9.938, 5.626, 6.036], [6.568, 9.112, 9.3], [7.353, 6.611, 5.67], [1.907, 5.757, 7.787], [2.104, 11.034, 2.653], [5.783, 7.014, 2.619], [0.015, 0.252, 9.432], [0.674, 6.821, 2.001], [8.96, 7.334, 7.594], [3.02, 6.097, 4.931], [3.784, 1.734, 3.413], [4.258, 4.227, 4.148], [1.075, 9.776, 5.504], [7.963, 4.739, 7.42], [0.9, 4.84, 5.211], [8.136, 2.388, 3.507], [6.57, 8.932, 6.758], [0.091, 8.611, 7.623], [9.025, 11.045, 10.999], [5.517, 10.382, 3.168], [8.236, 2.406, 6.117], [1.601, 1.748, 7.676], [8.063, 4.174, 1.627], [6.451, 0.146, 7.852], [8.784, 4.446, 10.313]], "Si": [[7.411, 2.808, 2.122], [9.75, 3.307, 9.643], [2.536, 4.49, 4.681], [2.955, 2.471, 7.095], [7.463, 1.785, 4.853], [10.447, 0.639, 10.838], [1.626, 3.816, 1.656], [1.493, 9.201, 6.972], [11.09, 9.021, 4.666], [9.697, 8.749, 7.204], [7.105, 9.853, 7.965], [1.466, 0.509, 8.745], [8.485, 6.068, 6.697], [1.933, 7.674, 1.457], [3.71, 7.068, 6.05], [3.362, 5.288, 8.157], [7.822, 0.043, 0.892], [0.794, 10.325, 1.994], [7.805, 3.111, 7.516], [3.925, 0.532, 10.533], [6.569, 8.017, 5.449], [7.043, 10.311, 3.602], [5.701, 9.453, 10.611], [3.3, 5.614, 11.101], [8.344, 5.225, 0.44], [5.463, 1.409, 8.13], [10.932, 5.901, 4.757], [5.802, 6.764, 1.04], [10.7, 5.724, 1.916], [2.93, 1.161, 2.182], [4.937, 2.808, 3.739]]}}, "structure_relaxed_by_dft": {"cubic_cell_side_angstrom": 11.16, "positions_angstrom": {"Mg": [[4.705, 8.668, 3.09], [4.097, 5.927, 3.044], [0.379, 4.802, 7.28]], "O": [[3.11, 7.683, 2.544], [9.504, 6.213, 0.93], [7.242, 8.769, 4.19], [4.24, 10.123, 10.264], [0.087, 4.279, 1.438], [1.351, 9.115, 1.061], [0.044, 0.181, 1.011], [6.489, 10.497, 0.274], [7.507, 0.163, 4.776], [2.583, 3.143, 5.648], [7.018, 6.14, 0.225], [4.991, 1.403, 9.679], [4.139, 1.342, 7.14], [1.981, 10.341, 7.973], [4.528, 5.652, 0.987], [4.929, 7.763, 5.121], [2.416, 6.938, 0.079], [8.726, 9.855, 7.91], [8.072, 10.529, 2.331], [3.493, 3.653, 8.009], [10.217, 2.243, 10.787], [4.412, 6.114, 7.15], [2.752, 8.194, 6.662], [2.181, 4.533, 3.011], [9.704, 9.054, 5.589], [5.907, 2.263, 4.903], [10.894, 3.943, 8.777], [3.903, 0.892, 0.933], [3.929, 5.562, 9.623], [11.013, 9.679, 3.198], [6.252, 2.773, 7.828], [2.432, 0.846, 9.974], [0.279, 7.414, 4.669], [10.097, 5.527, 3.42], [8.715, 2.468, 8.657], [2.47, 4.288, 0.36], [5.821, 3.085, 2.411], [7.526, 1.629, 1.021], [5.341, 8.107, 0.283], [1.772, 2.229, 1.79], [9.926, 5.623, 6.035], [6.527, 9.075, 9.265], [7.349, 6.589, 5.651], [1.924, 5.75, 7.748], [2.095, 11.003, 2.66], [5.772, 7.002, 2.62], [0.007, 0.253, 9.413], [0.679, 6.8, 1.996], [8.936, 7.32, 7.599], [3.012, 6.09, 4.915], [3.77, 1.737, 3.422], [4.258, 4.226, 4.155], [1.07, 9.768, 5.51], [7.951, 4.727, 7.417], [0.899, 4.827, 5.188], [8.124, 2.377, 3.488], [6.573, 8.918, 6.723], [0.096, 8.597, 7.621], [8.997, 11.018, 10.961], [5.512, 10.373, 3.163], [8.231, 2.404, 6.105], [1.588, 1.74, 7.655], [8.053, 4.169, 1.611], [6.442, 0.147, 7.839], [8.771, 4.448, 10.275]], "Si": [[7.394, 2.805, 2.107], [9.742, 3.301, 9.625], [2.531, 4.478, 4.667], [2.945, 2.455, 7.079], [7.462, 1.775, 4.841], [10.418, 0.639, 10.817], [1.614, 3.805, 1.646], [1.503, 9.185, 6.974], [11.064, 9.008, 4.671], [9.678, 8.734, 7.21], [7.088, 9.83, 7.946], [1.46, 0.514, 8.735], [8.471, 6.056, 6.695], [1.93, 7.663, 1.447], [3.707, 7.051, 6.037], [3.376, 5.271, 8.133], [7.795, 0.039, 0.875], [0.782, 10.304, 1.995], [7.795, 3.101, 7.507], [3.91, 0.537, 10.521], [6.564, 7.994, 5.42], [7.041, 10.287, 3.59], [5.666, 9.425, 10.579], [3.293, 5.597, 11.071], [8.325, 5.222, 0.425], [5.45, 1.406, 8.119], [10.909, 5.893, 4.746], [5.78, 6.748, 1.04], [10.668, 5.72, 1.91], [2.921, 1.154, 2.192], [4.931, 2.806, 3.74]]}}, "run_times": ["melt and quench on the learned potential PET-MAD-S 1.6, 6 runs (99 to 102 atoms): 3,268 to 7,168 s each on 4 vCPUs (AMD EPYC, Intel Xeon).", "r²SCAN+rVV10 relaxation in VASP, 6 runs (99 to 102 atoms): 235 to 478 s each on 16 vCPUs (AMD EPYC, Intel Xeon).", "r²SCAN response to a field in VASP, 4 runs (99 to 102 atoms): 782 to 1,574 s each on 16 vCPUs (AMD EPYC, Intel Xeon).", "r²SCAN+rVV10 force constants in VASP, 4 runs (99 to 102 atoms): 446 to 664 s each on 16 vCPUs (AMD EPYC, Intel Xeon).", "r²SCAN+rVV10 elastic constants in VASP, 6 runs (99 to 102 atoms): 618 to 1,216 s each on 16 vCPUs (AMD EPYC, Intel Xeon).", "HSE06 levels in VASP, 4 runs (99 to 102 atoms): 133 to 177 s each on 16 vCPUs (AMD EPYC, Intel Xeon).", "r²SCAN optical spectrum in VASP, 4 runs (99 to 102 atoms): 366 to 615 s each on 16 vCPUs (AMD EPYC, Intel Xeon).", "r²SCAN response to a field in VASP (again, by damped steps, as the Born charges had missed their sum rule), 2 runs (99 to 102 atoms): 1,035 to 1,550 s each on 16 vCPUs (Intel Xeon)."]}